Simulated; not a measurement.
{"material": "amorphous In₂Ti₂O₇ on GaN", "family": "amorphous insulators on GaN and silicon carbide", "design": {"channel": "GaN", "host": "Ti", "guest": "In", "share": 0.5, "nitrogen": 0}, "what": "one periodic stack of amorphous In₂Ti₂O₇ and GaN(0001), with two interfaces", "formula": "Ga120In20Ti20H18N120O79", "method": "Quenched from the melt with the learned potential PET-MAD, and partly relaxed in r²SCAN with the channel's inner planes held. The barriers use this stack's line-up, HSE06 edges for the channel, and dielectric-dependent PBE0 edges for the vibrating glass. The channel is two mirrored halves, whose backs are capped with hydrogen and face each other across a gap.", "check_against_measurements": {"summary": "Barriers for holes were compared with 18 photoemission values from three groups, mostly of simple oxides on GaN. A change of insulator within one group's values was 0.63 eV off, against 1.03 eV for predicting no change, but among the metal oxides alone it was hardly better than predicting no change. Barriers for electrons failed the same check (1.6 eV off, no better than no change), and oxynitrides, the interface's own dipole and the other properties are unchecked.", "properties": {"barrier for holes": {"bar": "missed, with an error in a change of 0.63 eV, where 0.5 was allowed and predicting no change gives 1.03", "least_change_taken_as_resolved": "0.65 eV"}}, "failed": {"barrier for electrons": "an error in a change of 1.63 eV, against a bar of 0.50 and 1.60 for predicting no change"}}, "known_limit": "Against 12 measured cases on GaN and SiC, ten of this method's conduction edges were within about 0.8 eV, as often high as low. MgO's was about 3 eV too low, and that of an oxide of Al and Ti 1.5 eV too high. So a change in the barrier for electrons between insulators was no better than predicting none.", "caveats": ["By our own rule, a cell is partly crystallised if its cations' strongest Bragg peak is over half a perfect crystal's. Glassy ones have 0.15 to 0.4 of it, and some lie between.", "The hybrid's gaps of these glasses can miss those of real films by about 2 eV either way. Silica's is 9.9 eV against a measured 8.9 (Afanas'ev and Stesmans, 2000), and MgO's barriers on GaN are 2.3 eV for holes and 0.1 for electrons, against a measured 1.2 and 2.8 (Supardan and colleagues, 2019)."], "against_photoemission": "This very pair wasn't compared. In the check's TiO₂ on GaN, the insulator's conduction edge over the channel's valence edge is 0.53 eV above one group's measured value, and the barrier for holes is 0.34 eV above one group's measured value. This design may miss by another amount.", "quench_ps": 13.8, "partly_crystallised": false, "strongest_bragg_peak_of_the_cations": 0.422, "barriers_ev": {"electrons": 0.167, "holes": 1.084}, "r2scan_gap_at_one_k_point_ev": 2.312, "largest_force_left_ev_angstrom": 0.027, "structure_from_learned_potential": {"lattice_angstrom": [[9.567, 5.524, 0.0], [-9.567, 5.524, 0.0], [0.0, 0.0, 46.081]], "sites_fractional": [["Ga", 0.9993, 0.5004, 0.6093], ["Ga", 0.1667, 0.8338, 0.6097], ["Ga", 0.9985, 0.0014, 0.6083], ["Ga", 0.1665, 0.3351, 0.6069], ["Ga", 0.3341, 0.6678, 0.6078], ["Ga", 0.3317, 0.1701, 0.6088], ["Ga", 0.4983, 0.5006, 0.6098], ["Ga", 0.6688, 0.8341, 0.6106], ["Ga", 0.4999, 0.9975, 0.6085], ["Ga", 0.6648, 0.3345, 0.609], ["Ga", 0.833, 0.6702, 0.6102], ["Ga", 0.8319, 0.166, 0.6081], ["N", 0.1659, 0.6667, 0.5949], ["N", 0.3329, 0.0017, 0.5958], ["N", 0.1651, 0.1663, 0.5943], ["N", 0.3336, 0.5006, 0.5945], ["N", 0.5028, 0.8332, 0.5948], ["N", 0.4993, 0.335, 0.5948], ["N", 0.6651, 0.6666, 0.5957], ["N", 0.8318, 0.9998, 0.5944], ["N", 0.6657, 0.1679, 0.595], ["N", 0.8329, 0.5028, 0.5959], ["N", 0.0, 0.8346, 0.5955], ["N", 0.9987, 0.3349, 0.5947], ["Ga", 0.1663, 0.6666, 0.5527], ["Ga", 0.3331, 0.0002, 0.5531], ["Ga", 0.1665, 0.1661, 0.5523], ["Ga", 0.334, 0.5002, 0.5524], ["Ga", 0.5012, 0.8335, 0.5527], ["Ga", 0.5001, 0.3338, 0.5527], ["Ga", 0.6664, 0.6668, 0.5533], ["Ga", 0.8327, 0.9995, 0.5525], ["Ga", 0.6666, 0.167, 0.5527], ["Ga", 0.8333, 0.5007, 0.5532], ["Ga", 0.9999, 0.8332, 0.553], ["Ga", 0.9996, 0.3337, 0.5525], ["N", 0.0, 0.5, 0.5386], ["N", 0.1667, 0.8333, 0.5386], ["N", 0.0, 0.0, 0.5386], ["N", 0.1667, 0.3333, 0.5386], ["N", 0.3333, 0.6667, 0.5386], ["N", 0.3333, 0.1667, 0.5386], ["N", 0.5, 0.5, 0.5386], ["N", 0.6667, 0.8333, 0.5386], ["N", 0.5, 0.0, 0.5386], ["N", 0.6667, 0.3333, 0.5386], ["N", 0.8333, 0.6667, 0.5386], ["N", 0.8333, 0.1667, 0.5386], ["Ga", 0.0, 0.5, 0.4962], ["Ga", 0.1667, 0.8333, 0.4962], ["Ga", 0.0, 0.0, 0.4962], ["Ga", 0.1667, 0.3333, 0.4962], ["Ga", 0.3333, 0.6667, 0.4962], ["Ga", 0.3333, 0.1667, 0.4962], ["Ga", 0.5, 0.5, 0.4962], ["Ga", 0.6667, 0.8333, 0.4962], ["Ga", 0.5, 0.0, 0.4962], ["Ga", 0.6667, 0.3333, 0.4962], ["Ga", 0.8333, 0.6667, 0.4962], ["Ga", 0.8333, 0.1667, 0.4962], ["N", 0.1667, 0.6667, 0.4823], ["N", 0.3333, 1.0, 0.4823], ["N", 0.1667, 0.1667, 0.4823], ["N", 0.3333, 0.5, 0.4823], ["N", 0.5, 0.8333, 0.4823], ["N", 0.5, 0.3333, 0.4823], ["N", 0.6667, 0.6667, 0.4823], ["N", 0.8333, 1.0, 0.4823], ["N", 0.6667, 0.1667, 0.4823], ["N", 0.8333, 0.5, 0.4823], ["N", 0.0, 0.8333, 0.4823], ["N", 1.0, 0.3333, 0.4823], ["Ga", 0.1667, 0.6667, 0.4398], ["Ga", 0.3333, 1.0, 0.4398], ["Ga", 0.1667, 0.1667, 0.4398], ["Ga", 0.3333, 0.5, 0.4398], ["Ga", 0.5, 0.8333, 0.4398], ["Ga", 0.5, 0.3333, 0.4398], ["Ga", 0.6667, 0.6667, 0.4398], ["Ga", 0.8333, 1.0, 0.4398], ["Ga", 0.6667, 0.1667, 0.4398], ["Ga", 0.8333, 0.5, 0.4398], ["Ga", 0.0, 0.8333, 0.4398], ["Ga", 1.0, 0.3333, 0.4398], ["N", 0.0, 0.5, 0.4259], ["N", 0.1667, 0.8333, 0.4259], ["N", 0.0, 0.0, 0.4259], ["N", 0.1667, 0.3333, 0.4259], ["N", 0.3333, 0.6667, 0.4259], ["N", 0.3333, 0.1667, 0.4259], ["N", 0.5, 0.5, 0.4259], ["N", 0.6667, 0.8333, 0.4259], ["N", 0.5, 0.0, 0.4259], ["N", 0.6667, 0.3333, 0.4259], ["N", 0.8333, 0.6667, 0.4259], ["N", 0.8333, 0.1667, 0.4259], ["Ga", 0.0, 0.5, 0.3834], ["Ga", 0.1667, 0.8333, 0.3834], ["Ga", 0.0, 0.0, 0.3834], ["Ga", 0.1667, 0.3333, 0.3834], ["Ga", 0.3333, 0.6667, 0.3834], ["Ga", 0.3333, 0.1667, 0.3834], ["Ga", 0.5, 0.5, 0.3834], ["Ga", 0.6667, 0.8333, 0.3834], ["Ga", 0.5, 0.0, 0.3834], ["Ga", 0.6667, 0.3333, 0.3834], ["Ga", 0.8333, 0.6667, 0.3834], ["Ga", 0.8333, 0.1667, 0.3834], ["N", 0.1667, 0.6667, 0.3695], ["N", 0.3333, 1.0, 0.3695], ["N", 0.1667, 0.1667, 0.3695], ["N", 0.3333, 0.5, 0.3695], ["N", 0.5, 0.8333, 0.3695], ["N", 0.5, 0.3333, 0.3695], ["N", 0.6667, 0.6667, 0.3695], ["N", 0.8333, 1.0, 0.3695], ["N", 0.6667, 0.1667, 0.3695], ["N", 0.8333, 0.5, 0.3695], ["N", 0.0, 0.8333, 0.3695], ["N", 1.0, 0.3333, 0.3695], ["H", 0.3333, 1.0, 0.3474], ["H", 0.1667, 0.1667, 0.3474], ["H", 0.3333, 0.5, 0.3474], ["H", 0.5, 0.8333, 0.3474], ["H", 0.6667, 0.6667, 0.3474], ["H", 0.6667, 0.1667, 0.3474], ["H", 0.8333, 0.5, 0.3474], ["H", 0.0, 0.8333, 0.3474], ["H", 1.0, 0.3333, 0.3474], ["Ga", 0.0029, 0.4995, 0.0008], ["Ga", 0.1673, 0.8334, 0.9991], ["Ga", 0.0032, 0.0007, 0.0011], ["Ga", 0.1702, 0.3317, 0.0006], ["Ga", 0.3349, 0.6671, 0.9988], ["Ga", 0.3361, 0.1673, 0.001], ["Ga", 0.5011, 0.499, 0.9968], ["Ga", 0.6719, 0.8358, 0.0017], ["Ga", 0.4992, 0.0011, 0.001], ["Ga", 0.6686, 0.3333, 0.0021], ["Ga", 0.8359, 0.6686, 0.9979], ["Ga", 0.8389, 0.1679, 0.0008], ["N", 0.1691, 0.6681, 0.0135], ["N", 0.3322, 0.9995, 0.0145], ["N", 0.1695, 0.1662, 0.0146], ["N", 0.3366, 0.5009, 0.0127], ["N", 0.5015, 0.8336, 0.0138], ["N", 0.5007, 0.3355, 0.0143], ["N", 0.6654, 0.6642, 0.0128], ["N", 0.8381, 0.0021, 0.0152], ["N", 0.6701, 0.1654, 0.0139], ["N", 0.8366, 0.5013, 0.0136], ["N", 0.0023, 0.8339, 0.014], ["N", 0.0044, 0.3343, 0.0147], ["Ga", 0.1675, 0.6673, 0.0559], ["Ga", 0.3326, 0.9997, 0.0564], ["Ga", 0.1669, 0.1665, 0.0566], ["Ga", 0.3346, 0.5005, 0.0555], ["Ga", 0.4998, 0.833, 0.0561], ["Ga", 0.4996, 0.3342, 0.0563], ["Ga", 0.6662, 0.6653, 0.0555], ["Ga", 0.8343, 0.0005, 0.0569], ["Ga", 0.6672, 0.1662, 0.0564], ["Ga", 0.8343, 0.501, 0.056], ["Ga", 0.0003, 0.8331, 0.056], ["Ga", 0.0008, 0.3335, 0.0566], ["N", 0.0, 0.5, 0.0703], ["N", 0.1667, 0.8333, 0.0703], ["N", 0.0, 0.0, 0.0703], ["N", 0.1667, 0.3333, 0.0703], ["N", 0.3333, 0.6667, 0.0703], ["N", 0.3333, 0.1667, 0.0703], ["N", 0.5, 0.5, 0.0703], ["N", 0.6667, 0.8333, 0.0703], ["N", 0.5, 0.0, 0.0703], ["N", 0.6667, 0.3333, 0.0703], ["N", 0.8333, 0.6667, 0.0703], ["N", 0.8333, 0.1667, 0.0703], ["Ga", 0.0, 0.5, 0.1127], ["Ga", 0.1667, 0.8333, 0.1127], ["Ga", 0.0, 0.0, 0.1127], ["Ga", 0.1667, 0.3333, 0.1127], ["Ga", 0.3333, 0.6667, 0.1127], ["Ga", 0.3333, 0.1667, 0.1127], ["Ga", 0.5, 0.5, 0.1127], ["Ga", 0.6667, 0.8333, 0.1127], ["Ga", 0.5, 0.0, 0.1127], ["Ga", 0.6667, 0.3333, 0.1127], ["Ga", 0.8333, 0.6667, 0.1127], ["Ga", 0.8333, 0.1667, 0.1127], ["N", 0.1667, 0.6667, 0.1266], ["N", 0.3333, 1.0, 0.1266], ["N", 0.1667, 0.1667, 0.1266], ["N", 0.3333, 0.5, 0.1266], ["N", 0.5, 0.8333, 0.1266], ["N", 0.5, 0.3333, 0.1266], ["N", 0.6667, 0.6667, 0.1266], ["N", 0.8333, 1.0, 0.1266], ["N", 0.6667, 0.1667, 0.1266], ["N", 0.8333, 0.5, 0.1266], ["N", 0.0, 0.8333, 0.1266], ["N", 1.0, 0.3333, 0.1266], ["Ga", 0.1667, 0.6667, 0.1691], ["Ga", 0.3333, 1.0, 0.1691], ["Ga", 0.1667, 0.1667, 0.1691], ["Ga", 0.3333, 0.5, 0.1691], ["Ga", 0.5, 0.8333, 0.1691], ["Ga", 0.5, 0.3333, 0.1691], ["Ga", 0.6667, 0.6667, 0.1691], ["Ga", 0.8333, 1.0, 0.1691], ["Ga", 0.6667, 0.1667, 0.1691], ["Ga", 0.8333, 0.5, 0.1691], ["Ga", 0.0, 0.8333, 0.1691], ["Ga", 1.0, 0.3333, 0.1691], ["N", 0.0, 0.5, 0.183], ["N", 0.1667, 0.8333, 0.183], ["N", 0.0, 0.0, 0.183], ["N", 0.1667, 0.3333, 0.183], ["N", 0.3333, 0.6667, 0.183], ["N", 0.3333, 0.1667, 0.183], ["N", 0.5, 0.5, 0.183], ["N", 0.6667, 0.8333, 0.183], ["N", 0.5, 0.0, 0.183], ["N", 0.6667, 0.3333, 0.183], ["N", 0.8333, 0.6667, 0.183], ["N", 0.8333, 0.1667, 0.183], ["Ga", 0.0, 0.5, 0.2254], ["Ga", 0.1667, 0.8333, 0.2254], ["Ga", 0.0, 0.0, 0.2254], ["Ga", 0.1667, 0.3333, 0.2254], ["Ga", 0.3333, 0.6667, 0.2254], ["Ga", 0.3333, 0.1667, 0.2254], ["Ga", 0.5, 0.5, 0.2254], ["Ga", 0.6667, 0.8333, 0.2254], ["Ga", 0.5, 0.0, 0.2254], ["Ga", 0.6667, 0.3333, 0.2254], ["Ga", 0.8333, 0.6667, 0.2254], ["Ga", 0.8333, 0.1667, 0.2254], ["N", 0.1667, 0.6667, 0.2393], ["N", 0.3333, 1.0, 0.2393], ["N", 0.1667, 0.1667, 0.2393], ["N", 0.3333, 0.5, 0.2393], ["N", 0.5, 0.8333, 0.2393], ["N", 0.5, 0.3333, 0.2393], ["N", 0.6667, 0.6667, 0.2393], ["N", 0.8333, 1.0, 0.2393], ["N", 0.6667, 0.1667, 0.2393], ["N", 0.8333, 0.5, 0.2393], ["N", 0.0, 0.8333, 0.2393], ["N", 1.0, 0.3333, 0.2393], ["H", 0.3333, 1.0, 0.2615], ["H", 0.1667, 0.1667, 0.2615], ["H", 0.3333, 0.5, 0.2615], ["H", 0.5, 0.8333, 0.2615], ["H", 0.6667, 0.6667, 0.2615], ["H", 0.6667, 0.1667, 0.2615], ["H", 0.8333, 0.5, 0.2615], ["H", 0.0, 0.8333, 0.2615], ["H", 1.0, 0.3333, 0.2615], ["O", 0.1689, 0.3078, 0.9604], ["In", 0.6745, 0.1772, 0.8971], ["O", 0.2364, 0.6799, 0.699], ["O", 0.5389, 0.8001, 0.7046], ["O", 0.3381, 0.4955, 0.6983], ["O", 0.6474, 0.554, 0.8106], ["O", 0.9897, 0.6457, 0.909], ["O", 0.0327, 0.1771, 0.9156], ["O", 0.1052, 0.8514, 0.7457], ["O", 0.3547, 0.8808, 0.8105], ["O", 0.9744, 0.7195, 0.8039], ["O", 0.3336, 0.165, 0.9601], ["Ti", 0.6368, 0.6136, 0.8482], ["In", 0.3961, 0.5213, 0.9161], ["Ti", 0.8462, 0.0047, 0.9396], ["O", 0.5553, 0.9941, 0.8677], ["O", 0.6689, 0.4472, 0.9129], ["O", 0.1846, 0.4782, 0.9146], ["In", 0.6594, 0.9855, 0.6761], ["In", 0.6417, 0.7525, 0.739], ["O", 0.585, 0.8661, 0.7712], ["In", 0.4011, 0.723, 0.7928], ["O", 0.6013, 0.4011, 0.7655], ["Ti", 0.6372, 0.0575, 0.7756], ["O", 0.4669, 0.989, 0.9616], ["O", 0.86, 0.4343, 0.7986], ["In", 0.5691, 0.2588, 0.7296], ["Ti", 0.1823, 0.1892, 0.7838], ["In", 0.4723, 0.1349, 0.6703], ["O", 0.3238, 0.3201, 0.7596], ["Ti", 0.0179, 0.1865, 0.6685], ["O", 0.3288, 0.8532, 0.914], ["In", 0.1719, 0.8656, 0.7885], ["O", 0.7516, 0.3483, 0.8679], ["O", 0.5266, 0.7277, 0.9064], ["O", 0.913, 0.58, 0.7523], ["O", 0.7422, 0.7016, 0.704], ["O", 0.6966, 0.0215, 0.9175], ["O", 0.069, 0.0901, 0.7522], ["Ti", 0.4792, 0.0276, 0.8368], ["O", 0.4894, 0.1586, 0.9156], ["O", 0.1579, 0.8156, 0.6493], ["O", 0.7375, 0.4176, 0.7059], ["O", 0.0367, 0.3899, 0.8482], ["In", 0.9458, 0.1589, 0.7311], ["O", 0.4241, 0.1407, 0.8501], ["O", 0.8447, 0.0047, 0.697], ["O", 0.6915, 0.8448, 0.6506], ["O", 0.1634, 0.1984, 0.6941], ["O", 0.9993, 0.8863, 0.6992], ["In", 0.1673, 0.656, 0.9318], ["In", 0.8314, 0.2993, 0.8314], ["O", 0.8793, 0.1825, 0.961], ["In", 0.9827, 0.818, 0.9326], ["O", 0.1661, 0.8305, 0.9585], ["O", 0.8231, 0.6888, 0.6503], ["In", 0.0139, 0.4789, 0.7682], ["Ti", 0.8566, 0.8528, 0.6737], ["O", 0.838, 0.6778, 0.9595], ["O", 0.9747, 0.6438, 0.6975], ["O", 0.1655, 0.3191, 0.647], ["Ti", 0.3379, 0.338, 0.6742], ["Ti", 0.3796, 0.6687, 0.6844], ["O", 0.801, 0.1523, 0.7595], ["In", 0.6665, 0.5143, 0.6764], ["O", 0.8413, 0.1687, 0.6481], ["Ti", 0.1998, 0.3933, 0.83], ["O", 0.6455, 0.1483, 0.6958], ["In", 0.3667, 0.2789, 0.8629], ["In", 0.8229, 0.3316, 0.6768], ["O", 0.5237, 0.1042, 0.7604], ["In", 0.689, 0.8992, 0.8803], ["Ti", 0.3383, 0.9974, 0.9336], ["O", 0.0288, 0.4837, 0.9611], ["O", 0.4885, 0.4697, 0.956], ["Ti", 0.9305, 0.7265, 0.7276], ["O", 0.4766, 0.5898, 0.7647], ["O", 0.9824, 0.0085, 0.6486], ["O", 0.3422, 0.672, 0.9586], ["O", 0.2293, 0.6238, 0.766], ["O", 0.5019, 0.9888, 0.6482], ["O", 0.2081, 0.0585, 0.7998], ["Ti", 0.1883, 0.1714, 0.9345], ["O", 0.6491, 0.1216, 0.8155], ["O", 0.4857, 0.4929, 0.8704], ["Ti", 0.4851, 0.4378, 0.7841], ["O", 0.3392, 0.1911, 0.649], ["O", 0.3384, 0.3002, 0.9117], ["O", 0.0035, 0.0087, 0.9603], ["O", 0.6397, 0.3175, 0.9631], ["O", 0.6591, 0.3347, 0.6494], ["O", 0.3757, 0.0876, 0.7107], ["Ti", 0.0041, 0.2601, 0.8797], ["Ti", 0.0263, 0.3385, 0.94], ["O", 0.3511, 0.3397, 0.8157], ["O", 0.0929, 0.2765, 0.8012], ["O", 0.3219, 0.5729, 0.8241], ["O", 0.47, 0.3497, 0.6977], ["O", 0.9942, 0.5005, 0.65], ["O", 0.6556, 0.7806, 0.8446], ["O", 0.8, 0.7236, 0.7594], ["O", 0.9094, 0.3196, 0.9078], ["O", 0.175, 0.0088, 0.9183], ["O", 0.9736, 0.2871, 0.6937], ["In", 0.5101, 0.8487, 0.9384], ["O", 0.8495, 0.894, 0.9109], ["Ti", 0.5291, 0.3336, 0.9386], ["Ti", 0.8207, 0.5181, 0.8905], ["Ti", 0.1042, 0.666, 0.672], ["O", 0.6946, 0.8801, 0.9626], ["O", 0.177, 0.2788, 0.8631], ["O", 0.3363, 0.6667, 0.6473], ["Ti", 0.8214, 0.5982, 0.7859], ["In", 0.279, 0.4801, 0.7415], ["O", 0.8479, 0.1238, 0.8646], ["In", 0.1787, 0.0411, 0.7197], ["O", 0.7903, 0.6285, 0.867], ["O", 0.4875, 0.4893, 0.6501], ["O", 0.0713, 0.3606, 0.7461]]}, "structure_after_r2scan": {"lattice_angstrom": [[9.567, 5.524, 0.0], [-9.567, 5.524, 0.0], [0.0, 0.0, 46.081]], "sites_fractional": [["Ga", 0.9984, 0.4998, 0.6093], ["Ga", 0.1653, 0.8325, 0.6098], ["Ga", 0.9977, 0.0008, 0.6083], ["Ga", 0.1652, 0.3342, 0.6069], ["Ga", 0.3327, 0.667, 0.6079], ["Ga", 0.3308, 0.1694, 0.6086], ["Ga", 0.4971, 0.4997, 0.6096], ["Ga", 0.6678, 0.8333, 0.6103], ["Ga", 0.4989, 0.9968, 0.6084], ["Ga", 0.6638, 0.3338, 0.6089], ["Ga", 0.8317, 0.6694, 0.61], ["Ga", 0.8308, 0.1652, 0.608], ["N", 0.1648, 0.6661, 0.5949], ["N", 0.3317, 0.0007, 0.5959], ["N", 0.1642, 0.1658, 0.5944], ["N", 0.3324, 0.5, 0.5946], ["N", 0.5016, 0.8322, 0.595], ["N", 0.4985, 0.3345, 0.5947], ["N", 0.6641, 0.6659, 0.5956], ["N", 0.8311, 0.9992, 0.5943], ["N", 0.6647, 0.1673, 0.595], ["N", 0.8321, 0.5023, 0.5959], ["N", 0.9992, 0.8342, 0.5956], ["N", 0.9979, 0.3342, 0.5947], ["Ga", 0.1662, 0.6665, 0.5527], ["Ga", 0.333, 0.0, 0.5531], ["Ga", 0.1663, 0.1662, 0.5523], ["Ga", 0.3338, 0.5002, 0.5524], ["Ga", 0.501, 0.8333, 0.5527], ["Ga", 0.5, 0.3338, 0.5527], ["Ga", 0.6663, 0.6667, 0.5531], ["Ga", 0.8327, 0.9995, 0.5525], ["Ga", 0.6664, 0.1669, 0.5527], ["Ga", 0.8332, 0.5007, 0.5531], ["Ga", 0.9998, 0.8332, 0.553], ["Ga", 0.9996, 0.3337, 0.5525], ["N", 0.0, 0.5, 0.5386], ["N", 0.1667, 0.8333, 0.5386], ["N", 0.0, 0.0, 0.5386], ["N", 0.1667, 0.3333, 0.5386], ["N", 0.3333, 0.6667, 0.5386], ["N", 0.3333, 0.1667, 0.5386], ["N", 0.5, 0.5, 0.5386], ["N", 0.6667, 0.8333, 0.5386], ["N", 0.5, 0.0, 0.5386], ["N", 0.6667, 0.3333, 0.5386], ["N", 0.8333, 0.6667, 0.5386], ["N", 0.8333, 0.1667, 0.5386], ["Ga", 0.0, 0.5, 0.4962], ["Ga", 0.1667, 0.8333, 0.4962], ["Ga", 0.0, 0.0, 0.4962], ["Ga", 0.1667, 0.3333, 0.4962], ["Ga", 0.3333, 0.6667, 0.4962], ["Ga", 0.3333, 0.1667, 0.4962], ["Ga", 0.5, 0.5, 0.4962], ["Ga", 0.6667, 0.8333, 0.4962], ["Ga", 0.5, 0.0, 0.4962], ["Ga", 0.6667, 0.3333, 0.4962], ["Ga", 0.8333, 0.6667, 0.4962], ["Ga", 0.8333, 0.1667, 0.4962], ["N", 0.1667, 0.6667, 0.4823], ["N", 0.3333, 1.0, 0.4823], ["N", 0.1667, 0.1667, 0.4823], ["N", 0.3333, 0.5, 0.4823], ["N", 0.5, 0.8333, 0.4823], ["N", 0.5, 0.3333, 0.4823], ["N", 0.6667, 0.6667, 0.4823], ["N", 0.8333, 1.0, 0.4823], ["N", 0.6667, 0.1667, 0.4823], ["N", 0.8333, 0.5, 0.4823], ["N", 0.0, 0.8333, 0.4823], ["N", 1.0, 0.3333, 0.4823], ["Ga", 0.1667, 0.6667, 0.4398], ["Ga", 0.3333, 1.0, 0.4398], ["Ga", 0.1667, 0.1667, 0.4398], ["Ga", 0.3333, 0.5, 0.4398], ["Ga", 0.5, 0.8333, 0.4398], ["Ga", 0.5, 0.3333, 0.4398], ["Ga", 0.6667, 0.6667, 0.4398], ["Ga", 0.8333, 1.0, 0.4398], ["Ga", 0.6667, 0.1667, 0.4398], ["Ga", 0.8333, 0.5, 0.4398], ["Ga", 0.0, 0.8333, 0.4398], ["Ga", 1.0, 0.3333, 0.4398], ["N", 0.0, 0.5, 0.4259], ["N", 0.1667, 0.8333, 0.4259], ["N", 0.0, 0.0, 0.4259], ["N", 0.1667, 0.3333, 0.4259], ["N", 0.3333, 0.6667, 0.4259], ["N", 0.3333, 0.1667, 0.4259], ["N", 0.5, 0.5, 0.4259], ["N", 0.6667, 0.8333, 0.4259], ["N", 0.5, 0.0, 0.4259], ["N", 0.6667, 0.3333, 0.4259], ["N", 0.8333, 0.6667, 0.4259], ["N", 0.8333, 0.1667, 0.4259], ["Ga", 0.0, 0.5, 0.3834], ["Ga", 0.1667, 0.8333, 0.3834], ["Ga", 0.0, 0.0, 0.3834], ["Ga", 0.1667, 0.3333, 0.3834], ["Ga", 0.3333, 0.6667, 0.3834], ["Ga", 0.3333, 0.1667, 0.3834], ["Ga", 0.5, 0.5, 0.3834], ["Ga", 0.6667, 0.8333, 0.3834], ["Ga", 0.5, 0.0, 0.3834], ["Ga", 0.6667, 0.3333, 0.3834], ["Ga", 0.8333, 0.6667, 0.3834], ["Ga", 0.8333, 0.1667, 0.3834], ["N", 0.1667, 0.6667, 0.3695], ["N", 0.3333, 1.0, 0.3695], ["N", 0.1667, 0.1667, 0.3695], ["N", 0.3333, 0.5, 0.3695], ["N", 0.5, 0.8333, 0.3695], ["N", 0.5, 0.3333, 0.3695], ["N", 0.6667, 0.6667, 0.3695], ["N", 0.8333, 1.0, 0.3695], ["N", 0.6667, 0.1667, 0.3695], ["N", 0.8333, 0.5, 0.3695], ["N", 0.0, 0.8333, 0.3695], ["N", 1.0, 0.3333, 0.3695], ["H", 0.3333, 1.0, 0.3474], ["H", 0.1667, 0.1667, 0.3474], ["H", 0.3333, 0.5, 0.3474], ["H", 0.5, 0.8333, 0.3474], ["H", 0.6667, 0.6667, 0.3474], ["H", 0.6667, 0.1667, 0.3474], ["H", 0.8333, 0.5, 0.3474], ["H", 0.0, 0.8333, 0.3474], ["H", 1.0, 0.3333, 0.3474], ["Ga", 0.0025, 0.4992, 0.0008], ["Ga", 0.1665, 0.833, 0.999], ["Ga", 0.0022, 0.0001, 0.001], ["Ga", 0.1695, 0.3311, 0.0005], ["Ga", 0.3345, 0.6662, 0.9988], ["Ga", 0.3351, 0.1666, 0.0008], ["Ga", 0.5007, 0.4984, 0.997], ["Ga", 0.6711, 0.8357, 0.0016], ["Ga", 0.4983, 0.0007, 0.0008], ["Ga", 0.6675, 0.3329, 0.0018], ["Ga", 0.8352, 0.6685, 0.9978], ["Ga", 0.8381, 0.1675, 0.0008], ["N", 0.1691, 0.6678, 0.0133], ["N", 0.3317, 0.9993, 0.0143], ["N", 0.1687, 0.1657, 0.0145], ["N", 0.336, 0.5002, 0.0126], ["N", 0.5008, 0.8334, 0.0136], ["N", 0.4999, 0.3348, 0.0142], ["N", 0.6651, 0.6643, 0.0127], ["N", 0.8376, 0.0018, 0.015], ["N", 0.6693, 0.1651, 0.0138], ["N", 0.8359, 0.5009, 0.0133], ["N", 0.0017, 0.8336, 0.0138], ["N", 0.004, 0.3337, 0.0146], ["Ga", 0.1675, 0.6674, 0.0559], ["Ga", 0.3325, 0.9996, 0.0564], ["Ga", 0.1668, 0.1664, 0.0566], ["Ga", 0.3344, 0.5004, 0.0555], ["Ga", 0.4997, 0.833, 0.0561], ["Ga", 0.4995, 0.3341, 0.0563], ["Ga", 0.6662, 0.6654, 0.0555], ["Ga", 0.8342, 0.0004, 0.0569], ["Ga", 0.6671, 0.1661, 0.0564], ["Ga", 0.8341, 0.501, 0.056], ["Ga", 0.0002, 0.8331, 0.056], ["Ga", 0.0008, 0.3335, 0.0566], ["N", 0.0, 0.5, 0.0703], ["N", 0.1667, 0.8333, 0.0703], ["N", 0.0, 0.0, 0.0703], ["N", 0.1667, 0.3333, 0.0703], ["N", 0.3333, 0.6667, 0.0703], ["N", 0.3333, 0.1667, 0.0703], ["N", 0.5, 0.5, 0.0703], ["N", 0.6667, 0.8333, 0.0703], ["N", 0.5, 0.0, 0.0703], ["N", 0.6667, 0.3333, 0.0703], ["N", 0.8333, 0.6667, 0.0703], ["N", 0.8333, 0.1667, 0.0703], ["Ga", 0.0, 0.5, 0.1127], ["Ga", 0.1667, 0.8333, 0.1127], ["Ga", 0.0, 0.0, 0.1127], ["Ga", 0.1667, 0.3333, 0.1127], ["Ga", 0.3333, 0.6667, 0.1127], ["Ga", 0.3333, 0.1667, 0.1127], ["Ga", 0.5, 0.5, 0.1127], ["Ga", 0.6667, 0.8333, 0.1127], ["Ga", 0.5, 0.0, 0.1127], ["Ga", 0.6667, 0.3333, 0.1127], ["Ga", 0.8333, 0.6667, 0.1127], ["Ga", 0.8333, 0.1667, 0.1127], ["N", 0.1667, 0.6667, 0.1266], ["N", 0.3333, 1.0, 0.1266], ["N", 0.1667, 0.1667, 0.1266], ["N", 0.3333, 0.5, 0.1266], ["N", 0.5, 0.8333, 0.1266], ["N", 0.5, 0.3333, 0.1266], ["N", 0.6667, 0.6667, 0.1266], ["N", 0.8333, 1.0, 0.1266], ["N", 0.6667, 0.1667, 0.1266], ["N", 0.8333, 0.5, 0.1266], ["N", 0.0, 0.8333, 0.1266], ["N", 1.0, 0.3333, 0.1266], ["Ga", 0.1667, 0.6667, 0.1691], ["Ga", 0.3333, 1.0, 0.1691], ["Ga", 0.1667, 0.1667, 0.1691], ["Ga", 0.3333, 0.5, 0.1691], ["Ga", 0.5, 0.8333, 0.1691], ["Ga", 0.5, 0.3333, 0.1691], ["Ga", 0.6667, 0.6667, 0.1691], ["Ga", 0.8333, 1.0, 0.1691], ["Ga", 0.6667, 0.1667, 0.1691], ["Ga", 0.8333, 0.5, 0.1691], ["Ga", 0.0, 0.8333, 0.1691], ["Ga", 1.0, 0.3333, 0.1691], ["N", 0.0, 0.5, 0.183], ["N", 0.1667, 0.8333, 0.183], ["N", 0.0, 0.0, 0.183], ["N", 0.1667, 0.3333, 0.183], ["N", 0.3333, 0.6667, 0.183], ["N", 0.3333, 0.1667, 0.183], ["N", 0.5, 0.5, 0.183], ["N", 0.6667, 0.8333, 0.183], ["N", 0.5, 0.0, 0.183], ["N", 0.6667, 0.3333, 0.183], ["N", 0.8333, 0.6667, 0.183], ["N", 0.8333, 0.1667, 0.183], ["Ga", 0.0, 0.5, 0.2254], ["Ga", 0.1667, 0.8333, 0.2254], ["Ga", 0.0, 0.0, 0.2254], ["Ga", 0.1667, 0.3333, 0.2254], ["Ga", 0.3333, 0.6667, 0.2254], ["Ga", 0.3333, 0.1667, 0.2254], ["Ga", 0.5, 0.5, 0.2254], ["Ga", 0.6667, 0.8333, 0.2254], ["Ga", 0.5, 0.0, 0.2254], ["Ga", 0.6667, 0.3333, 0.2254], ["Ga", 0.8333, 0.6667, 0.2254], ["Ga", 0.8333, 0.1667, 0.2254], ["N", 0.1667, 0.6667, 0.2393], ["N", 0.3333, 1.0, 0.2393], ["N", 0.1667, 0.1667, 0.2393], ["N", 0.3333, 0.5, 0.2393], ["N", 0.5, 0.8333, 0.2393], ["N", 0.5, 0.3333, 0.2393], ["N", 0.6667, 0.6667, 0.2393], ["N", 0.8333, 1.0, 0.2393], ["N", 0.6667, 0.1667, 0.2393], ["N", 0.8333, 0.5, 0.2393], ["N", 0.0, 0.8333, 0.2393], ["N", 1.0, 0.3333, 0.2393], ["H", 0.3333, 1.0, 0.2615], ["H", 0.1667, 0.1667, 0.2615], ["H", 0.3333, 0.5, 0.2615], ["H", 0.5, 0.8333, 0.2615], ["H", 0.6667, 0.6667, 0.2615], ["H", 0.6667, 0.1667, 0.2615], ["H", 0.8333, 0.5, 0.2615], ["H", 0.0, 0.8333, 0.2615], ["H", 1.0, 0.3333, 0.2615], ["O", 0.1667, 0.3065, 0.9603], ["In", 0.6701, 0.1752, 0.8967], ["O", 0.2338, 0.678, 0.6996], ["O", 0.5359, 0.7979, 0.7045], ["O", 0.3348, 0.494, 0.6981], ["O", 0.6457, 0.5512, 0.8103], ["O", 0.9881, 0.6428, 0.9091], ["O", 0.0302, 0.1764, 0.9155], ["O", 0.1005, 0.8496, 0.7456], ["O", 0.3526, 0.882, 0.8099], ["O", 0.9718, 0.7204, 0.8041], ["O", 0.3299, 0.1625, 0.96], ["Ti", 0.6418, 0.6128, 0.848], ["In", 0.3932, 0.5217, 0.918], ["Ti", 0.845, 0.0034, 0.9395], ["O", 0.5529, 0.9925, 0.8672], ["O", 0.6677, 0.4432, 0.9125], ["O", 0.1807, 0.4752, 0.9144], ["In", 0.6562, 0.9842, 0.6761], ["In", 0.6394, 0.7509, 0.7389], ["O", 0.5833, 0.8672, 0.7705], ["In", 0.4, 0.7243, 0.7924], ["O", 0.5929, 0.3946, 0.7654], ["Ti", 0.6313, 0.0572, 0.775], ["O", 0.4651, 0.9883, 0.9614], ["O", 0.8597, 0.433, 0.7996], ["In", 0.5614, 0.2546, 0.7295], ["Ti", 0.1737, 0.1889, 0.7835], ["In", 0.4672, 0.1316, 0.6702], ["O", 0.3171, 0.319, 0.7597], ["Ti", 0.0131, 0.1837, 0.6684], ["O", 0.3261, 0.8519, 0.9141], ["In", 0.1684, 0.8661, 0.7883], ["O", 0.7497, 0.3453, 0.8675], ["O", 0.5227, 0.7262, 0.9062], ["O", 0.9102, 0.577, 0.7528], ["O", 0.7386, 0.6993, 0.7038], ["O", 0.696, 0.0212, 0.9167], ["O", 0.0603, 0.0901, 0.7522], ["Ti", 0.4758, 0.0267, 0.8363], ["O", 0.4852, 0.1574, 0.9152], ["O", 0.1546, 0.8123, 0.6494], ["O", 0.7316, 0.4159, 0.7064], ["O", 0.0388, 0.395, 0.8491], ["In", 0.9387, 0.1601, 0.7308], ["O", 0.4223, 0.1413, 0.8495], ["O", 0.8426, 0.0047, 0.6967], ["O", 0.6895, 0.8443, 0.6505], ["O", 0.1595, 0.1976, 0.6941], ["O", 0.9936, 0.8824, 0.6994], ["In", 0.1654, 0.6542, 0.9317], ["In", 0.8308, 0.2928, 0.8316], ["O", 0.8764, 0.1807, 0.9609], ["In", 0.9799, 0.8151, 0.932], ["O", 0.1633, 0.8292, 0.9584], ["O", 0.8204, 0.688, 0.6502], ["In", 0.0124, 0.4771, 0.7691], ["Ti", 0.8529, 0.8499, 0.6732], ["O", 0.8348, 0.6783, 0.9593], ["O", 0.9709, 0.6394, 0.6974], ["O", 0.1621, 0.3168, 0.647], ["Ti", 0.3331, 0.3357, 0.6738], ["Ti", 0.3757, 0.6674, 0.6844], ["O", 0.7938, 0.1596, 0.7584], ["In", 0.6611, 0.5117, 0.6765], ["O", 0.8393, 0.1675, 0.6481], ["Ti", 0.1987, 0.3958, 0.8302], ["O", 0.6413, 0.1466, 0.6958], ["In", 0.3671, 0.2814, 0.8628], ["In", 0.8189, 0.3322, 0.6771], ["O", 0.5126, 0.099, 0.7604], ["In", 0.6856, 0.8976, 0.8799], ["Ti", 0.3347, 0.9962, 0.9335], ["O", 0.0277, 0.483, 0.9611], ["O", 0.4872, 0.468, 0.9561], ["Ti", 0.9261, 0.722, 0.7275], ["O", 0.4744, 0.5883, 0.7644], ["O", 0.9805, 0.0072, 0.6486], ["O", 0.342, 0.6696, 0.9583], ["O", 0.2272, 0.6227, 0.7659], ["O", 0.4991, 0.9868, 0.6482], ["O", 0.2012, 0.0587, 0.7991], ["Ti", 0.1859, 0.1711, 0.9344], ["O", 0.6452, 0.119, 0.8148], ["O", 0.4913, 0.4944, 0.8699], ["Ti", 0.4807, 0.4354, 0.7842], ["O", 0.3356, 0.1894, 0.6488], ["O", 0.3376, 0.301, 0.9119], ["O", 0.0015, 0.0083, 0.96], ["O", 0.6362, 0.3138, 0.9629], ["O", 0.6563, 0.3334, 0.6493], ["O", 0.3682, 0.0836, 0.7104], ["Ti", 0.0052, 0.2642, 0.8798], ["Ti", 0.0222, 0.3365, 0.9401], ["O", 0.3474, 0.3406, 0.816], ["O", 0.0871, 0.2783, 0.8019], ["O", 0.3208, 0.5752, 0.8238], ["O", 0.4644, 0.3466, 0.6976], ["O", 0.9917, 0.4992, 0.65], ["O", 0.6609, 0.7807, 0.8445], ["O", 0.7962, 0.7184, 0.7591], ["O", 0.907, 0.3199, 0.9078], ["O", 0.1723, 0.0078, 0.918], ["O", 0.9696, 0.2866, 0.6935], ["In", 0.5089, 0.8494, 0.9381], ["O", 0.8476, 0.8935, 0.9106], ["Ti", 0.5272, 0.3316, 0.9383], ["Ti", 0.8206, 0.5134, 0.8904], ["Ti", 0.1022, 0.6629, 0.6721], ["O", 0.6925, 0.8796, 0.9624], ["O", 0.177, 0.2812, 0.8634], ["O", 0.3278, 0.6633, 0.6474], ["Ti", 0.8202, 0.5968, 0.7863], ["In", 0.2762, 0.4803, 0.7412], ["O", 0.8485, 0.1299, 0.8634], ["In", 0.1718, 0.0395, 0.7199], ["O", 0.795, 0.6261, 0.8667], ["O", 0.4839, 0.4874, 0.6498], ["O", 0.0688, 0.3598, 0.7462]]}, "definitions": "The barrier for holes is the channel's valence edge less the insulator's, and that for electrons is the insulator's conduction edge less the channel's. By our own rule, the glass's valence edge passes over one filled level for every 20 anions, which in oxides usually puts it 0.2 to 0.7 eV under the highest, and with nitrogen can put it further. Its conduction edge passes over up to as many empty levels that are spread over fewer than ten atoms.", "run_times": ["r²SCAN and HSE06 on the channel's crystal (4 atoms): 11 s on 16 vCPUs (Intel Xeon).", "melt, quench and vibrations of the glass with PET-MAD, 6 runs (110 atoms): 2,303 to 4,123 s each on 4 vCPUs (AMD EPYC).", "r²SCAN relaxation of the glass in the DFT code, 6 runs (110 atoms): 194 to 642 s each on 16 vCPUs (AMD EPYC).", "levels of the glass in the DFT code, once with HSE06 and twice with dielectric-dependent PBE0, 6 runs (110 atoms): 297 to 494 s each on 16 vCPUs (AMD EPYC).", "melt and quench of the insulator on the channel with PET-MAD, 10 runs (287 atoms): 981 to 1,920 s each on 16 vCPUs (AMD EPYC, Intel Xeon).", "r²SCAN relaxation of the stack in the DFT code, 10 runs (377 atoms): 489 to 1,010 s each on 16 vCPUs (Intel Xeon)."]}